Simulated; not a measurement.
{"formula": "CoGaCrO4", "space_group": "P4_122", "property": "altermagnetism and spin splitting", "method": {"name": "r²SCAN+U (U = 2.3 eV on Co and 1 eV on Cr)", "program": "dft", "known_error": "Its classing of a given order agreed with a second analysis for all 137 antiferromagnets in our tests, and r²SCAN overstated the largest splitting by 40% in the one metal that we set against photoemission (Yang et al., arXiv:2405.12575)."}, "notes": ["In the calculated order, spins are opposed in all of the Co–Co pairs at 2.91 Å and in all of the Cr–Cr pairs at 2.94 Å. The real crystal's pattern can be another.", "The remaining notes are on the crystal's structure and ground state.", "In our tests on oxides, the gap in r²SCAN with a U missed measured ones by 0.5 eV on average, and was about as often too wide as too narrow.", "r²SCAN+U can choose the wrong magnetic order, or give one to a crystal that really has none."], "values": {"is_altermagnet": true, "largest_spin_moment_within_a_sphere_μB": 2.6, "wave_type": "d", "mean_splitting_in_the_top_1_eV_of_filled_states_eV": 0.053, "mean_splitting_in_the_bottom_1_eV_of_empty_states_eV": 0.049, "largest_splitting_in_those_filled_states_eV": 0.406, "is_clearly_below_other_sorts_of_order": true, "best_other_order_less_best_altermagnet_meV_per_magnetic_atom": 3.3}, "structure": {"cell": {"a": 5.899, "c": 8.262}, "sites": [["Co", "4a", 0, 0.246, 0], ["Ga", "4c", 0.2532, 0.2532, 0.375], ["Cr", "4b", 0.5, 0.2486, 0], ["O", "8d", 0.0099, 0.2624, 0.7488], ["O", "8d", 0.2615, 0.4901, 0.9908]], "relaxed_in": "r²SCAN+U (U = 2.3 eV on Co and 1 eV on Cr)", "starting_structure": "a calculated one from the Open Quantum Materials Database"}, "ground_state": {"method": "r²SCAN+U", "program": "dft", "energy_above_hull_meV_per_atom": 19, "magnetic_order": "antiferromagnetic"}, "notes_on_the_results": {"notes": ["It is an altermagnet, of d-wave type. No translation or inversion takes one spin's atoms to the other's, but a fourfold screw rotation does. So the two spins' bands are split, with a sign that changes across two surfaces through Γ. Of the orders that were searched, the best that isn't an altermagnet lies 3.3 meV per Co or Cr atom higher. That compares the best order of each sort on the structure and k-points of the search's rougher runs, and so leaves out what each gains by relaxing. An order that alternates from cell to cell is no altermagnet. For each of the 5 distinct ways to double the cell, the one that is most like this order was also run, with no atom moved from this order's own relaxed structure. The lowest of those, which alternates across the (110) planes, lies 4.1 meV per Co or Cr atom higher. The energy that is given for the best other order counts the lowest of the doubled cells too.", "The splittings leave out spin–orbit coupling, and are between each band and the same band of the other spin at its k-point. A mean splitting is over a mesh of 251 k-points that is skewed to keep off the planes where symmetry allows no splitting. The largest splitting found in the top 1 eV of the filled states is 0.41 eV, between −1.40 and −0.99 eV from the valence top, at a point near k = (0.31, 0.02, 0.38). Bands are paired in order of energy, which understates a splitting where they cross. Here k is in the reciprocal axes of the conventional cell."]}, "run_times": {"this_property": ["r²SCAN+U single point with band energies (28 atoms, 150 k-points, bands at 125 k-points, spin-polarised): 86 s on 16 vCPUs (Intel Xeon).", "r²SCAN+U single point, 6 runs (spin-polarised): from 22 s (28 atoms, 64 k-points) to 11 min (56 atoms, 32 k-points) on 16 vCPUs, summing to 24 min.", "Together these used 6.8 vCPU-hours."]}}